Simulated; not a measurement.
{"series": "The ions of NiCp₂₋ₙ(allyl)ₙ, in the gas", "what_changes": "the number of Cp ligands that allyl replaces, n", "about": "These values are gathered from the members' own records, and the series may have further members that aren't given here. A pair of members is compared in the methods that have both. The methods disagree on it if two put it in opposite orders, each by more than any stated margin, and it's otherwise too close to tell if one is within that margin. Signs are counted likewise. A percentage is null where the mean size is within the margin. Agreement between methods doesn't show that they're right.", "quantities": [{"quantity": "the vertical ionisation energy, in eV", "methods_and_checks": ["Single points in PySCF, in a triple-zeta basis with diffuse functions (quadruple zeta for CCSD(T)), on ωB97X-D3(BJ) structures, with a shared spin–orbit shift and, unless the value is vertical, zero-point energy. A member may never have been made. The check that follows covers only the members that are marked as within it. On 24 measured vertical ionisation energies of transition metals' compounds (d⁰ and d¹⁰ halides and oxides, metallocenes and two carbonyls), ωB97M-V is off by a mean of 0.22 eV (2.3%), which passes the limit of 5% that was set beforehand, as do its trends."], "members": [{"member": "NiCp2", "note": "It's within the check. ωB97M-V's vertical ionisation energy is 0.42 eV (6%) above the measured value that our check had for this molecule. Either may be at fault. In the reference determinant of B2GP-PLYP-D3(BJ), NiCp2⁺ at the neutral's structure is a mixture of spins (⟨S²⟩ is 1.41, against 0.75 for a pure doublet), which makes B2GP-PLYP-D3(BJ) less sure.", "ωB97M-V": 6.92, "PBE0-D3(BJ)": 6.77, "r²SCAN-D4": 6.45, "B2GP-PLYP-D3(BJ)": 6.96}, {"member": "NiCp(allyl)", "note": "The double hybrid lies 0.93 eV outside the other functionals' range for this value. Either side may be wrong, as where one determinant describes a species badly. In the reference determinant of B2GP-PLYP-D3(BJ), NiCp(allyl)⁺ at the neutral's structure is a mixture of spins (⟨S²⟩ is 1.14, against 0.75 for a pure doublet), which makes B2GP-PLYP-D3(BJ) less sure.", "ωB97M-V": 6.94, "PBE0-D3(BJ)": 6.81, "r²SCAN-D4": 6.8, "B2GP-PLYP-D3(BJ)": 7.87}, {"member": "Ni(allyl)2", "note": "In the reference determinant of B2GP-PLYP-D3(BJ), Ni(allyl)2⁺ at the neutral's structure is a mixture of spins (⟨S²⟩ is 0.95, against 0.75 for a pure doublet), which makes B2GP-PLYP-D3(BJ) less sure.", "ωB97M-V": 7.34, "PBE0-D3(BJ)": 7.24, "r²SCAN-D4": 7.47, "B2GP-PLYP-D3(BJ)": 8.01, "CCSD(T)": 7.68}], "agreement": {"margin": 0.05, "all methods": {"on_each_member's_sign": {"agree": 3, "disagree": 0}, "on_each_pair's_order": {"agree": 2, "disagree": 0, "too_close_to_tell": 1}}, "PBE0-D3(BJ) against ωB97M-V": {"on_each_member's_sign": {"agree": 3, "disagree": 0}, "on_each_pair's_order": {"agree": 2, "disagree": 0, "too_close_to_tell": 1}, "mean_difference": -0.127, "mean_absolute_difference_as_percent_of_the_mean_size": 1.8, "mean_absolute_difference_in_changes_between_members_as_percent_of_their_mean_size": 11.9}, "r²SCAN-D4 against ωB97M-V": {"on_each_member's_sign": {"agree": 3, "disagree": 0}, "on_each_pair's_order": {"agree": 2, "disagree": 0, "too_close_to_tell": 1}, "mean_difference": -0.16, "mean_absolute_difference_as_percent_of_the_mean_size": 3.5, "mean_absolute_difference_in_changes_between_members_as_percent_of_their_mean_size": 142.9}, "B2GP-PLYP-D3(BJ) against ωB97M-V": {"on_each_member's_sign": {"agree": 3, "disagree": 0}, "on_each_pair's_order": {"agree": 2, "disagree": 0, "too_close_to_tell": 1}, "mean_difference": 0.547, "mean_absolute_difference_as_percent_of_the_mean_size": 7.7, "mean_absolute_difference_in_changes_between_members_as_percent_of_their_mean_size": 211.9}}}, {"quantity": "the adiabatic ionisation energy, in eV", "methods_and_checks": ["Single points in PySCF, in a triple-zeta basis with diffuse functions (quadruple zeta for CCSD(T)), on ωB97X-D3(BJ) structures, with a shared spin–orbit shift and, unless the value is vertical, zero-point energy. A member may never have been made. Each ion has the lowest form that any start reached. Other isomers weren't searched for, and may lie lower. The check that follows covers only the members that are marked as within it. On 23 measured adiabatic ionisation energies of transition metals' compounds (small oxides, carbonyls, Cp compounds and three monofluorides), ωB97M-V is off by a mean of 0.22 eV (2.9%), which passes the limit of 5% that was set beforehand, as do its trends."], "members": [{"member": "NiCp2", "note": "It's within the check. ωB97M-V's adiabatic ionisation energy is 0.36 eV (6%) above the measured value that our check had for this molecule. Either may be at fault. In the reference determinant of B2GP-PLYP-D3(BJ), NiCp2⁺ is a mixture of spins (⟨S²⟩ is 1.25, against 0.75 for a pure doublet), which makes B2GP-PLYP-D3(BJ) less sure. Its own record has more doubts.", "ωB97M-V": 6.59, "PBE0-D3(BJ)": 6.47, "r²SCAN-D4": 6.15, "B2GP-PLYP-D3(BJ)": 6.5}, {"member": "NiCp(allyl)", "note": "NiCp(allyl)⁺ has 1 new C–C contact at a bonding distance (1.55 Å). So this value isn't comparable with an intact ion's. The methods disagree on the form of NiCp(allyl)⁺: another is lower in PBE0-D3(BJ) and r²SCAN-D4, by up to 0.70 eV. In r²SCAN-D4 the adiabatic ionisation energy is above the vertical one, by up to 0.48 eV in electronic energy, which a method's own lowest structures and states couldn't give. These are single points on ωB97X-D3(BJ)'s, so at least one of the two values is poor there.", "ωB97M-V": 6.75, "PBE0-D3(BJ)": 6.78, "r²SCAN-D4": 7.34, "B2GP-PLYP-D3(BJ)": 7.21}, {"member": "Ni(allyl)2", "note": "The double hybrid lies 0.62 eV outside the other functionals' range for this value. Either side may be wrong, as where one determinant describes a species badly. In the reference determinant of B2GP-PLYP-D3(BJ), Ni(allyl)2⁺ is a mixture of spins (⟨S²⟩ is 0.93, against 0.75 for a pure doublet), which makes B2GP-PLYP-D3(BJ) less sure.", "ωB97M-V": 7.31, "PBE0-D3(BJ)": 7.25, "r²SCAN-D4": 7.29, "B2GP-PLYP-D3(BJ)": 7.93, "CCSD(T)": 7.62}], "agreement": {"margin": 0.05, "all methods": {"on_each_member's_sign": {"agree": 3, "disagree": 0}, "on_each_pair's_order": {"agree": 2, "disagree": 0, "too_close_to_tell": 1}}, "PBE0-D3(BJ) against ωB97M-V": {"on_each_member's_sign": {"agree": 3, "disagree": 0}, "on_each_pair's_order": {"agree": 3, "disagree": 0}, "mean_difference": -0.05, "mean_absolute_difference_as_percent_of_the_mean_size": 1.0, "mean_absolute_difference_in_changes_between_members_as_percent_of_their_mean_size": 20.8}, "r²SCAN-D4 against ωB97M-V": {"on_each_member's_sign": {"agree": 3, "disagree": 0}, "on_each_pair's_order": {"agree": 2, "disagree": 0, "too_close_to_tell": 1}, "mean_difference": 0.0433, "mean_absolute_difference_as_percent_of_the_mean_size": 5.1, "mean_absolute_difference_in_changes_between_members_as_percent_of_their_mean_size": 143.1}, "B2GP-PLYP-D3(BJ) against ωB97M-V": {"on_each_member's_sign": {"agree": 3, "disagree": 0}, "on_each_pair's_order": {"agree": 3, "disagree": 0}, "mean_difference": 0.33, "mean_absolute_difference_as_percent_of_the_mean_size": 5.7, "mean_absolute_difference_in_changes_between_members_as_percent_of_their_mean_size": 98.6}}}, {"quantity": "the adiabatic electron affinity, in eV", "methods_and_checks": ["Single points in PySCF, in a triple-zeta basis with diffuse functions (quadruple zeta for CCSD(T)), on ωB97X-D3(BJ) structures, with a shared spin–orbit shift and, unless the value is vertical, zero-point energy. A member may never have been made. Each ion has the lowest form that any start reached. Other isomers weren't searched for, and may lie lower. The check that follows covers only the members that are marked as within it. On 36 measured adiabatic electron affinities of transition metals' compounds (mostly oxides and carbonyls, with only two halides), ωB97M-V is off by a mean of 0.20 eV (9.8%), which passes the limit of 12% that was set beforehand, as do its trends."], "members": [{"member": "NiCp2", "note": "NiCp2⁻ has 2 stretched or broken Ni–C bonds (2.83, 2.84 Å). So this value isn't comparable with an intact ion's.", "ωB97M-V": 0.64, "PBE0-D3(BJ)": 0.58, "r²SCAN-D4": 0.46, "B2GP-PLYP-D3(BJ)": 1.23}, {"member": "NiCp(allyl)", "ωB97M-V": 0.48, "PBE0-D3(BJ)": 0.43, "r²SCAN-D4": 0.18, "B2GP-PLYP-D3(BJ)": 0.08}, {"member": "Ni(allyl)2", "ωB97M-V": 0.05, "PBE0-D3(BJ)": 0.01, "r²SCAN-D4": -0.06, "B2GP-PLYP-D3(BJ)": -0.43, "CCSD(T)": -0.18}], "agreement": {"margin": 0.05, "all methods": {"on_each_member's_sign": {"agree": 2, "disagree": 0, "too_close_to_tell": 1}, "on_each_pair's_order": {"agree": 3, "disagree": 0}}, "PBE0-D3(BJ) against ωB97M-V": {"on_each_member's_sign": {"agree": 2, "disagree": 0, "too_close_to_tell": 1}, "on_each_pair's_order": {"agree": 3, "disagree": 0}, "mean_difference": -0.05, "mean_absolute_difference_as_percent_of_the_mean_size": 12.8, "mean_absolute_difference_in_changes_between_members_as_percent_of_their_mean_size": 3.4}, "r²SCAN-D4 against ωB97M-V": {"on_each_member's_sign": {"agree": 2, "disagree": 0, "too_close_to_tell": 1}, "on_each_pair's_order": {"agree": 3, "disagree": 0}, "mean_difference": -0.197, "mean_absolute_difference_as_percent_of_the_mean_size": 50.4, "mean_absolute_difference_in_changes_between_members_as_percent_of_their_mean_size": 32.2}, "B2GP-PLYP-D3(BJ) against ωB97M-V": {"on_each_member's_sign": {"agree": 2, "disagree": 0, "too_close_to_tell": 1}, "on_each_pair's_order": {"agree": 3, "disagree": 0}, "mean_difference": -0.0967, "mean_absolute_difference_as_percent_of_the_mean_size": 125.6, "mean_absolute_difference_in_changes_between_members_as_percent_of_their_mean_size": 181.4}}}, {"quantity": "the peak of the total cross section for ionisation by electrons, in Å²", "methods_and_checks": ["The binary-encounter-Bethe (BEB) model, on PySCF's Hartree–Fock orbitals with its threshold moved to DFT's ionisation energy, or on G₀W₀'s levels from ωB97X-D3(BJ). Both have core potentials beyond Ne. On 1 measured peak cross section of a transition metal's compound, BEB on Hartree–Fock's levels is off by 0.30 Å² (2.0%), but that is too few to judge."], "members": [{"member": "NiCp2", "BEB on Hartree–Fock's levels": 24.1, "BEB on G₀W₀'s levels": 28.0}, {"member": "NiCp(allyl)", "BEB on Hartree–Fock's levels": 20.0, "BEB on G₀W₀'s levels": 24.4}, {"member": "Ni(allyl)2", "BEB on Hartree–Fock's levels": 17.5, "BEB on G₀W₀'s levels": 21.3}], "agreement": {"BEB on G₀W₀'s levels against BEB on Hartree–Fock's levels": {"on_each_member's_sign": {"agree": 3, "disagree": 0}, "on_each_pair's_order": {"agree": 3, "disagree": 0}, "mean_difference": 4.03, "mean_absolute_difference_as_percent_of_the_mean_size": 19.6, "mean_absolute_difference_in_changes_between_members_as_percent_of_their_mean_size": 9.1}}}, {"quantity": "the mean static electronic polarisability, in Å³", "methods_and_checks": ["ωB97M-V without its VV10 term, in PySCF, with all electrons in x2c-TZVPPall and diffuse functions. The polarisability is the electronic part alone, from the dipole in small static fields. The check that follows covers only the members that are marked as within it. On 16 measured polarisabilities (of hydrides, halides, three metallocenes and OsO4), ωB97M-V is off by a mean of 0.31 Å³ (3.6%), which passes the limit of 6% that was set beforehand, as do its trends."], "members": [{"member": "NiCp2", "ωB97M-V": 19.1}, {"member": "NiCp(allyl)", "ωB97M-V": 17.1}, {"member": "Ni(allyl)2", "ωB97M-V": 14.8}]}]}